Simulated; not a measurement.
{"formula": "RuO2F2", "space_group": "P4_12_12", "property": "plasma frequency and Fermi velocity", "method": {"name": "r²SCAN", "program": "The DFT code and BoltzTraP2 26.3.1", "known_error": "In our tests on 28 metals, its plasma frequencies missed the measured ones by 13% in the median and were mostly too high, most of all in the magnets Fe and FeSn, at 1.7 and 2.6 times the measured."}, "notes": ["BoltzTraP2 interpolated the bands from 555 irreducible k-points. The sums over the Fermi surface are at 300 K, without spin–orbit coupling. The plasma frequency is Drude's, unscreened. All electrons are taken to have one mean free path λ, which isn't calculated. Correlations that make electrons heavier are left out."], "structure": {"cell": {"a": 5.141, "c": 8.988}, "sites": [["Ru", "4a", 0.1456, 0.1456, 0], ["O", "8b", 0.0534, 0.6922, 0.3587], ["F", "8b", 0.0808, 0.8332, 0.8995]], "relaxed_in": "r²SCAN", "starting_structure": "a calculated one from the Open Quantum Materials Database"}, "values": {"plasma_frequency_eV": 1.7, "rms_fermi_velocity_1e5_m_per_s": 1.83, "resistivity_times_mean_free_path_1e-16_ohm_m2": 37.5, "lowest_plasma_frequency_eV": 1.17, "highest_plasma_frequency_eV": 2.43, "resistivity_times_mean_free_path_along_best_axis_1e-16_ohm_m2": 19.8, "resistivity_times_mean_free_path_along_worst_axis_1e-16_ohm_m2": 67.5}, "ground_state": {"method": "r²SCAN", "program": "dft", "energy_above_hull_meV_per_atom": 99, "magnetic_order": "none"}, "notes_on_the_results": {"notes": ["The plasma frequency is 1.17 eV in the ab plane and 2.43 along c, with a root mean square of 1.70. On their own k-mesh, these sums have 0.39 states per eV and atom at the Fermi level.", "The resistivity times λ is 67.5 × 10⁻¹⁶ Ω m² in the ab plane and 19.8 along c, with a harmonic mean of 37.5."]}, "run_times": {"this_property": ["r²SCAN single point with band energies, 7 runs (20 atoms, 192 k-points): from 11 s (bands at 42 k-points) to 40 s (bands at 320 k-points) on 16 vCPUs (AMD EPYC), summing to 3.4 min.", "BoltzTraP2, band interpolation and Boltzmann transport, 4 runs (20 atoms): from 3 s (7 bands, 90 irreducible k-points) to 5 s (8 bands, 555 irreducible k-points) on 4 vCPUs (AMD EPYC), summing to 15 s.", "Together these used 55 vCPU-minutes."]}}